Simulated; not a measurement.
{"formula": "NiAu2Sn2", "space_group": "I4_1/amd", "property": "Mössbauer parameters", "of": {"nucleus": "119Sn"}, "method": {"name": "r²SCAN", "program": "dft", "known_error": "In our tests its isomer shifts missed 27 measured ones by 0.12 mm/s on average, and its splittings were typically a quarter off, and too large for tin(II)."}, "notes": ["The parameters are for atoms at rest. Velocities are for the γ ray of 23.87 keV. The splitting has the sign of eQVzz, for the excited level's tabulated quadrupole moment Q of −132 mb (Stone, IAEA, INDC(NDS)-0833, 2021).", "The isomer shift is against CaSnO₃ or SnO₂, from the density at the nucleus by a straight line that is fitted to the measured shifts of 27 sites. How well it ranks similar crystals hasn't been tested.", "Spin–orbit coupling is left out, which can move the gradients at and beside Au and Sn. In our tests it moved some heavy elements' by next to nothing, and Bi's in Bi₂Se₃ by over half."], "values": {"sites": {"Sn": {"isomer_shift_mm_per_s": 2.2, "quadrupole_splitting_mm_per_s": 1.5, "Vzz_1e21_V_per_m2": -17.9, "asymmetry": 0.25, "Vzz_axis": "at right angles to c"}}}, "structure": {"origin_choice": 2, "cell": {"a": 4.129, "c": 22.568}, "sites": [["Ni", "4a", 0, 0.75, 0.125], ["Au", "8e", 0, 0.25, 0.2034], ["Sn", "8e", 0, 0.25, 0.0625]], "relaxed_in": "r²SCAN", "starting_structure": "a calculated one from the Alexandria database"}, "ground_state": {"method": "r²SCAN", "program": "dft", "energy_above_hull_meV_per_atom": 108, "magnetic_order": "none"}, "notes_on_the_results": {"notes": ["By Löwdin's projections, Sn's valence shell holds 1.64 s and 2.74 p electrons, of which the p orbital along the axis of Vzz holds 1.00 electrons, and the two across it 0.87 each on average. These counts move charge from anions to cations, so they compare only between sites with like neighbours, and to about 0.03 electron. In our tests an imbalance of under 0.2 electron followed the gradient poorly. In a few test crystals an s electron was worth about +3.6 mm/s of shift, and a p electron −0.4."]}, "run_times": {"this_property": ["r²SCAN single point with electric field gradients, 2 runs (10 atoms): 12 s (1,024 k-points) and 21 s (2,048 k-points) on 16 vCPUs (Intel Xeon).", "r²SCAN single point (10 atoms, 576 k-points): 51 s on 4 vCPUs (Intel Xeon).", "Together these used 12 vCPU-minutes."]}}